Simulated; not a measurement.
{"formula": "ZnSiAsP", "space_group": "Cc", "property": "point defect", "of": {"defect": "Zn vacancy"}, "method": {"name": "r²SCAN supercell at one k-point, searched from several starting structures in PBEsol, corrected for its size, and set against HSE06's band edges", "program": "VASP 6.6.1, with our DFT code for the band edges and the permittivity, and pydefect 0.10.1 for the correction"}, "notes": ["Charges from +2 to −2 were calculated, in a supercell of 48 atoms whose images lie 10.2 Å apart. There, at one mean-value k-point, away from Γ, VASP relaxed 30 defect structures with PBEsol, and then, with r²SCAN, the best at each charge that the defect held. A relaxation stops, often at its first step in the second functional, once it is predicted to gain under 4 meV more in the first or 8 meV in the second, and that gain is counted. One that runs out of steps may have up to 50 meV left. The size correction (after Kumagai and Oba) uses a static permittivity of 11.8 to 12.0 by axis.", "The remaining notes are on the crystal's structure and ground state.", "The gap in r²SCAN is typically 20 to 30% too narrow, by our tests."], "caution": "Some of these results are doubtful; see the notes after them.", "values": {"host_band_gap_eV": 1.81, "stable_charges": [2, -1, -2], "further_charges_may_be_stable": true, "transition_levels": [{"charges": "+2/-1", "above_valence_band_eV": 0.12, "below_conduction_band_eV": 1.69}, {"charges": "-1/-2", "above_valence_band_eV": 0.46, "below_conduction_band_eV": 1.35}], "formation_energy_with_fermi_level_at_valence_band_top_eV": {"+2": 2.5, "+1": 3.01, "0": 2.82, "-1": 2.85, "-2": 3.31}, "formation_energy_with_fermi_level_in_mid_gap_eV": 1.5, "growth_for_these_energies": {"favours_the_defect": "most", "chemical_potentials_from_elements_at_0_K_eV": {"Zn": -0.78}, "in_equilibrium_with": ["solid ZnSiAs₂ from the Materials Project", "solid SiAs₂ from the Materials Project"]}, "opposite_growth": {"chemical_potentials_from_elements_at_0_K_eV": {"Zn": 0.0}, "in_equilibrium_with": ["elemental Zn"], "adds_to_formation_energy_eV": 0.78}, "unpaired_electrons": {"+2": 0, "-1": 1, "-2": 0}, "capture_of_a_carrier": {"charge_before": 2, "captures": "electron", "zero_phonon_line_eV": 1.3, "relaxation_energy_eV": 0.24, "mean_phonon_energy_meV": 31, "huang_rhys_factor": 7.7, "classical_barrier_to_nonradiative_capture_eV": 1.21, "emission_peak_if_radiative_eV": 1.07, "emission_width_at_300_K_eV": 0.27}}, "structure": {"cell": {"a": 7.771, "b": 7.766, "c": 6.576, "beta": 125.75}, "sites": [["Zn", "4a", 0, 0.1338, 0], ["Si", "4a", 0.0137, 0.3803, 0.4998], ["As", "4a", 0.1403, 0.1307, 0.7499], ["P", "4a", 0.1256, 0.3842, 0.2502]], "relaxed_in": "r²SCAN", "starting_structure": "a calculated one from the Open Quantum Materials Database"}, "ground_state": {"method": "r²SCAN", "program": "our DFT code", "energy_above_hull_meV_per_atom": 4, "magnetic_order": "none"}, "notes_on_the_results": {"notes": ["Aligned by the mean electrostatic potential, HSE06's valence-band top lies 0.27 eV below r²SCAN's, and its conduction-band bottom 0.11 eV above r²SCAN's, whose gap is 1.43 eV with the supercell's settings. Unless it is said below, a deep level stays put while those edges move, so its depth changes by that edge's shift.", "The level (+2/−1) takes more than one electron at once (negative U), and there the charge +1 lies 0.39 eV higher and 0 lies 0.08 eV higher. At a charge of −1 the hole has a wide orbital made of the band's own states, so that hole's energy is counted from the valence-band top, and moves with it from r²SCAN to HSE06.", "At a charge of −2, its 2 nearest P (at first 2.36 Å away) move about 0.15 Å inwards, and its 2 nearest As (at first 2.45 Å away) move about 0.2 Å inwards. At a charge of −1, with one unpaired electron and 52% of the atoms' spin on two As, its 2 nearest P (at first 2.36 Å away) move about 0.15 Å inwards, and its 2 nearest As (at first 2.45 Å away) move about 0.15 Å inwards. At a charge of +2, one As atom nearby moves 2.3 Å, into the empty site, and then has 2 P at 2.38 to 2.43 Å and 1 As at 2.53 Å.", "These energies put the crystal 4 meV per atom above its competing phases of other formulas, which is within the functional's error, so it is taken as level with them, which narrows the chemical potentials' range or fixes them.", "At a charge of +2 the defect can capture an electron from the conduction-band bottom, which frees 1.30 eV. The atoms then move, by 2.8 amu^½ Å in mass-weighted distance, and give 0.24 eV to phonons, so the emission peaks at 1.07 eV. By the forces that set off that motion, the phonons' mean energy is 31 meV, and so the Huang–Rhys factor is 7.7. That makes the band 0.20 eV wide at half its height in the cold, and 0.27 eV at 300 K. The two states' parabolas cross 1.2 eV up, which is the classical barrier to capture without light. Any error in HSE06's gap passes into these energies. This capture is at the level (+2/+1), 0.50 eV above the valence-band top and 1.30 eV below the conduction-band bottom. That isn't among the levels above, since the state at a charge of +1 misses being stable by 0.39 eV where it comes nearest. In that state, with one unpaired electron and 49% of the atoms' spin on two Si, one As atom nearby moves 2.2 Å, into the empty site, and then has 2 P at 2.44 Å and 1 As at 2.53 Å. Stiff modes rule the phonons' mean energy, so the Huang–Rhys factor is a lower bound. In our tests in GaN, this method's emission peaks were 0.15 to 0.9 eV too low.", "At a charge of 0 or above, the vacancy's holes can bond the anions around it in many ways. So further starting structures brought those anions together, or moved one towards the empty site. The most promising new structures, if any, were also relaxed in r²SCAN, and count where it finds them clearly lower. A still lower one isn't ruled out. That near the valence-band top, and at so high a charge, (+2/−1) may not lie in the gap at all, given the error of the correction for the cell's size.", "With the Fermi level at the valence-band top, Si on Zn's site and a distant vacancy of Si together cost 1.1 eV less, so there this vacancy may turn into such a pair.", "With the Fermi level less than 0.15 eV below the conduction-band bottom its energy is below zero, so it would form until it had pushed the Fermi level back.", "At a charge of +2 it has in effect become As on Zn's site beside a vacancy of As. No barrier to that change was calculated, so a plain vacancy may persist, with other levels. Only the nearest neighbours are listed, so longer bonds may be left out."], "on_the_method": {"known_error": "This sort of defect wasn't checked systematically, but donors' levels deeper than 0.1 eV were 0.4 eV from measured ones on average, and anion vacancies' 0.6 eV; formation energies were 0.5 eV off for Schottky and Frenkel pairs, nearly all in halides, and a like calculation of neutral oxygen vacancies was 0.8 eV off."}}, "run_times": {"this_property": ["Our DFT code, r²SCAN single point (8 atoms, 60 k-points): 10 s on 4 vCPUs (AMD EPYC).", "Our DFT code, HSE06 single point with band energies (8 atoms, 100 k-points, bands at 3 k-points): 83 s on 16 vCPUs (AMD EPYC).", "Our DFT code, r²SCAN single point with band energies (8 atoms, 128 k-points, bands at 4 k-points): 17 s on 4 vCPUs (AMD EPYC).", "Our DFT code, r²SCAN DFPT Γ-point phonons, permittivity and Born charges with their ground state (8 atoms, 128 k-points, 432-point k-mesh for the density and further k-points of its own for the field's response): 75 s on 16 vCPUs (AMD EPYC).", "pydefect, finite-size charge corrections, 23 runs: 2 to 3 s each on 4 vCPUs, summing to 47 s.", "Its runs, timed or not, include those on the perfect crystal, and any on an element, but not those behind its hull of competing phases."]}}